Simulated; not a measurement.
{"formula": "Zn2RhF8", "space_group": "C2/m", "property": "magnetic ordering temperature, exchange couplings and magnons", "method": {"name": "r²SCAN fit to collinear orders' energies, with a classical Monte Carlo", "program": "The DFT code and UppASD 6.0.2", "known_error": "On insulators in our tests, it came within a quarter of the measured ordering temperature for 8 of 17, and was mostly too high."}, "notes": ["These values belong to the calculated collinear order, which may well not be the real one, and another order would have others.", "The couplings are from the energies of collinear orders, with the relaxed crystal held. 10 runs were made, in cells of up to 22 atoms. The k-meshes have 72 to 100 points.", "They are fitted to E = −Σ J e·e over pairs of unit vectors, so a positive J favours parallel spins. There are 5 couplings, out to 8.0 Å, which take in those of longer bonds. The fit has no separate term for one bond within that reach, at 7.18 Å, so its coupling is either missing or taken in by others. They have as many terms as there are energies, so nothing tests the fit.", "The Curie–Weiss temperature is much rougher than an ordering temperature, and can have the wrong sign where couplings compete.", "A coupling's neighbours are the number of such pairs that an atom of its first site has, on average.", "With the same couplings, quantum spins S would have mean-field and Curie–Weiss temperatures (S + 1)/S times as large as these classical ones.", "The remaining notes are on the crystal's structure and ground state.", "r²SCAN can choose the wrong magnetic order, or give one to a crystal that really has none."], "caution": "The crystal's structure or ground state is in some doubt; see the notes after the results.", "values": {"curie_temperature_K": 3.6, "mean_field_temperature_K": 5.5, "curie_weiss_temperature_K": 5.5, "model_keeps_the_order": true, "magnon_bandwidth_meV": 5.9, "spin_wave_stiffness_meV_Å2": 11, "exchange_stiffness_pJ_per_m": 0.03, "mean_spins_with_what_they_induce_μB": {"Rh": 1.0}, "chief_couplings": [{"pair": "Rh–Rh", "distance_Å": 4.19, "neighbours": 2, "J_meV": 0.44}, {"pair": "Rh–Rh", "distance_Å": 5.74, "neighbours": 4, "J_meV": 0.14}, {"pair": "Rh–Rh", "distance_Å": 6.81, "neighbours": 2, "J_meV": 0.02}, {"pair": "Rh–Rh", "distance_Å": 7.02, "neighbours": 4, "J_meV": -0.02}, {"pair": "Rh–Rh", "distance_Å": 7.99, "neighbours": 4, "J_meV": 0.01}]}, "structure": {"cell": {"a": 9.241, "b": 6.808, "c": 4.186, "beta": 91.65}, "sites": [["Zn", "4i", 0.3786, 0, 0.2384], ["Rh", "2a", 0, 0, 0], ["F", "4i", 0.1723, 0, 0.281], ["F", "4i", 0.4051, 0, 0.7411], ["F", "8j", 0.0998, 0.2, 0.7765]], "relaxed_in": "r²SCAN", "starting_structure": "a calculated one from the Alexandria database"}, "ground_state": {"method": "r²SCAN", "program": "dft", "energy_above_hull_meV_per_atom": 55, "magnetic_order": "ferromagnetic", "kind_of_order_is_decided_in_this_method": false}, "notes_on_the_results": {"notes": ["All of one atom's couplings add up to: Rh +1.41 meV.", "In the model this order is stable against every small turn, so no spiral, canting or other order lies lower.", "The magnons are from linear spin-wave theory without anisotropy. Their stiffness is the geometric mean of three principal values that run from 8.6 to 15 meV Å².", "The remaining notes are on the crystal's structure and ground state.", "The magnetic order is undecided, since the lowest states are too close to rank with confidence.", "The gap depends on the order: in r²SCAN and on the same k-points, another state, with opposed spins and no net moment, has a gap that is 0.06 eV wider.", "Without a U, the gap in r²SCAN of a compound with moments on an open d shell can be several times too narrow.", "The ground state leaves out spin–orbit coupling, which is strong on Rh, and can change or remove the moments, and with them the order and any gap."]}, "run_times": {"this_property": ["r²SCAN single point, 10 runs (22 atoms, spin-polarised): from 10 s (75 k-points) to 21 s (80 k-points) on 16 vCPUs, summing to 2.2 min.", "UppASD, classical Heisenberg Monte Carlo temperature scan with the model's ground state and spin waves (2 spins and 16 couplings per cell, supercells of some thousands of spins): 16 s on 16 vCPUs (Intel Xeon).", "Together these used 39 vCPU-minutes."]}}